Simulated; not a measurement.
{"formula": "CoNb3Te8", "space_group": "P-6m2", "property": "magnetic ground state among collinear orders", "method": {"name": "r²SCAN+rVV10", "program": "dft", "known_error": "On metals with no moment on V to Ni or in an f shell in our tests, it told rightly whether a magnet has a net moment or is an antiferromagnet in 4 of 7, gave moments to 7 of 18 that have no magnetic order, and made weak magnets' moments several times too large. Its competing phases and elements may have used any of our builds. Put on one zero, their energies agreed within 0.13 meV per atom in nine of ten, but about one magnetic run in fifty ended in another state."}, "notes": ["The moments are spins alone, and a site's is that within a sphere whose radius is about 0.4 of its atom's shortest bond.", "A label such as Nb1 counts that element's sites, in the structure's order.", "The values with spin–orbit coupling rest on a further run, with no atom moved and the spins started along c. All the others leave it out.", "r²SCAN+rVV10 can give a metal moments that are too large, or that the real one lacks, and can choose the wrong order."], "caution": "Some of these results are doubtful; see the notes after them.", "values": {"magnetic_order": "ferrimagnetic", "kind_of_order_is_decided_in_this_method": false, "net_moment_μB_per_formula_unit": 0.87, "magnetisation_T": 0.032, "site_moments_μB": {"Nb1": 0.62, "Nb2": [0.54, -0.54]}, "spin_polarisation_at_fermi_level_percent": -9, "with_spin_orbit": {"sizes_of_spin_moments_μB": {"Co": 0.24, "Nb": 0.55}, "net_spin_moment_μB_per_formula_unit": 1.03}, "without_it_on_the_same_k_points": {"sizes_of_spin_moments_μB": {"Co": 0.24, "Nb": 0.57}, "net_spin_moment_μB_per_formula_unit": 1.05}, "list_of_orders": [{"order": "the ground state's order (spins opposed in half of the Nb1–Nb2 pairs at 7.28 Å)", "energy_meV_per_magnetic_atom": -0.7}, {"order": "spins opposed in all of the Nb1–Nb2 pairs at 7.28 Å", "energy_meV_per_magnetic_atom": -0.6}, {"order": "parallel spins", "energy_meV_per_magnetic_atom": 0}]}, "structure": {"cell": {"a": 3.694, "c": 26.794}, "sites": [["Co", "1a", 0, 0, 0], ["Nb", "1d", "1/3", "2/3", 0.5], ["Nb", "2g", 0, 0, 0.2394], ["Te", "2g", 0, 0, 0.4319], ["Te", "2h", "1/3", "2/3", 0.0535], ["Te", "2i", "2/3", "1/3", 0.1716], ["Te", "2i", "2/3", "1/3", 0.3074]], "relaxed_in": "r²SCAN+rVV10", "starting_structure": "a calculated one, made by putting other elements into a structure from the Materials Project or the Crystallography Open Database and relaxing it with the learned potential PET-OMat"}, "ground_state": {"method": "r²SCAN+rVV10", "program": "dft", "energy_above_hull_meV_per_atom": 48}, "notes_on_the_results": {"notes": ["By their coarse meshes of k-points, the list's energies can be several meV off.", "The polarisation is averaged over about 0.1 eV, and is negative since it favours the minority spin.", "The magnetic order is undecided, since the lowest states are too close to rank with confidence. One of them has a net moment of 2.4 μB per formula unit, and the values are for another. Spins are parallel out to 6.40 Å, and opposed in half of the Nb1–Nb2 pairs at 7.30 Å and in none of the Nb1–Nb1 pairs at 7.39 Å.", "This is the lowest state found from 16 collinear starts. The list's distances and energies, per Nb, are from rougher runs with fewer k-points, on the structure relaxed from parallel spins. With the two compared states relaxed and with the full k-points, this state lies 0.7 meV per Nb below parallel spins. The list leaves out further states, from +15.7 up.", "In its magnetic order, a distortion shifts atoms by up to 0.01 Å, which is averaged out in the structure that is given."]}}